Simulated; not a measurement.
{"formula": "Ca5P8", "space_group": "C2/m", "property": "point defect", "of": {"defect": "S on P's site", "site": ["P", "4i", 0.2784, 0, 0.7422]}, "method": {"name": "r²SCAN supercell at one k-point, searched from several starting structures in PBEsol, corrected for its size, and set against HSE06's band edges", "program": "VASP 6.6.1, with our DFT code for the band edges and the permittivity, and pydefect 0.10.1 for the correction", "known_error": "Twenty donors' levels were 0.15 eV from measured ones on average, but the seven deeper than 0.1 eV were 0.4 off and the worst 1.4; formation energies were 0.5 eV off for Schottky and Frenkel pairs, nearly all in halides, and a like calculation of neutral oxygen vacancies was 0.8 eV off."}, "notes": ["Only the nearest neighbours are listed, so longer bonds may be left out.", "The remaining notes are on the crystal's structure and ground state.", "The gap in r²SCAN is typically 20 to 30% too narrow, by our tests."], "caution": "Some of these results are doubtful; see the notes after them.", "values": {"host_band_gap_eV": 1.88, "stable_charges": null, "transition_levels": [{"charges": "+1/0", "above_valence_band_eV": null, "below_conduction_band_eV": null}, {"charges": "0/-1", "above_valence_band_eV": null, "below_conduction_band_eV": null}], "formation_energy_with_fermi_level_at_valence_band_top_eV": {"+1": 0.12, "0": null, "-1": 2.85}, "formation_energy_with_fermi_level_in_mid_gap_eV": null, "growth_for_these_energies": {"favours_the_defect": "most", "chemical_potentials_from_elements_at_0_K_eV": {"S": -2.34, "P": -0.14}, "in_equilibrium_with": ["solid CaP₃ from the Materials Project", "solid CaS from the Materials Project"]}, "unpaired_electrons": {"+1": 0, "0": 1, "-1": 0}}, "structure": {"cell": {"a": 6.911, "b": 11.901, "c": 7.487, "beta": 108.2}, "sites": [["Ca", "2a", 0, 0, 0], ["Ca", "4g", 0, 0.325, 0], ["Ca", "4h", 0, 0.1654, 0.5], ["P", "4i", 0.2784, 0, 0.7422], ["P", "4i", 0.4475, 0, 0.3366], ["P", "8j", 0.2315, 0.3476, 0.7401]], "relaxed_in": "r²SCAN", "starting_structure": "a calculated one from the Materials Project"}, "ground_state": {"method": "r²SCAN", "program": "our DFT code", "energy_above_hull_meV_per_atom": 0, "magnetic_order": "none"}, "notes_on_the_results": {"notes": ["Charges from +1 to −1 were calculated, in a supercell of 52 atoms whose images lie 10.9 Å apart. There, at one mean-value k-point, away from Γ, VASP relaxed eleven defect structures with PBEsol, and then, with r²SCAN, the best at each charge that the defect held. A relaxation stops, often at its first step in the second functional, once it is predicted to gain under 4 meV more in the first or 8 meV in the second, and that gain is counted. One that runs out of steps may have up to 50 meV left. The size correction (after Kumagai and Oba) uses a static permittivity of 13.9 to 18.7 by axis. Of three sites it is on the one that is lowest at a charge of +1, by 0.04 and 2.65 eV in PBEsol. Its other charges were started only there, and on another site its levels may differ.", "Aligned by the mean electrostatic potential, HSE06's valence-band top lies 0.32 eV below r²SCAN's, and its conduction-band bottom 0.15 eV above r²SCAN's, whose gap is 1.41 eV with the supercell's settings. Unless it is said below, a deep level stays put while those edges move, so its depth changes by that edge's shift.", "The charges' crossing (+1/−1) lies 1.37 eV above the valence-band top.", "At a charge of +1, it has 1 P at 2.17 Å, where P had 1 P at 2.15 Å. At a charge of −1, it has 5 Ca at 2.77 to 2.81 Å, where P had 1 P at 2.15 Å and 4 Ca at 2.94 Å (of which 1 P is now 3.84 Å away), and lies 0.4 Å off the site, and one P atom has moved 1.3 Å away from the defect's site. At a charge of 0 the defect has the localised electron. 32% of its orbital is on one P, with 18% on one S and 25% in all on three more P nearby. The first P's 3 bonds to P, of 2.13 to 2.31 Å, shorten by between 0.00 and 0.03 Å, and its bond to S, of 2.17 Å, lengthens by 0.69 Å. The P moves 0.22 Å relative to those neighbours. A bond breaks between one P and one S, which part from 2.17 to 2.86 Å.", "The following capture's numbers are only for information, and aren't settled, since the energy of one of its two charges isn't. At a charge of 0 the defect can capture a hole from the valence-band top, which frees 1.33 eV. The atoms then move, by 4.0 amu^½ Å in mass-weighted distance, and give 0.70 eV to phonons, so the emission peaks at 0.62 eV. Of that relaxation, 0.07 eV is the correction for the cell's size, mostly for the ions' polarisation beyond it. The motion and its forces are only those within the cell. By the forces that set off that motion, the phonons' mean energy is 21 meV, and so the Huang–Rhys factor is 33. That makes the band 0.29 eV wide at half its height in the cold, and 0.46 eV at 300 K. The two states' parabolas cross 0.14 eV up, which is the classical barrier to capture without light. Any error in HSE06's gap passes into these energies.", "At a charge of 0 the electron is loosely trapped. In our tests such ones came out up to 1.1 eV deeper than in HSE06, so that charge's energy and levels aren't settled. That charge may be the lowest in mid-gap, so the energy there isn't settled.", "These numbers aren't settled, and are only for information. The charges that came out stable are +1, 0 and −1. With the Fermi level at the valence-band top, the formation energy came out at 1.44 eV at a charge of 0. A localised carrier's energy is from an orbital of the distorted cell without it, and moves with its band edge from r²SCAN to HSE06. Counted from the valence-band top, the runs put the level (+1/0) at 1.33 eV and the level (0/−1) at 1.41 eV. In mid-gap the formation energy came out at 1.06 eV."]}, "run_times": {"this_property": ["Our DFT code, r²SCAN single point (13 atoms, 32 k-points): 10 s on 4 vCPUs (AMD EPYC).", "Our DFT code, HSE06 single point with band energies (13 atoms, 63 k-points, bands at 5 k-points): 3.4 min on 16 vCPUs (AMD EPYC).", "Our DFT code, r²SCAN single point with band energies (13 atoms, 63 k-points, bands at 4 k-points): 10 s on 4 vCPUs (AMD EPYC).", "Our DFT code, r²SCAN DFPT Γ-point phonons, permittivity and Born charges with their ground state (13 atoms, 84 k-points, further k-points of its own for the field's response): 61 s on 16 vCPUs (AMD EPYC).", "pydefect, finite-size charge corrections, 20 runs: 2 to 3 s each on 4 vCPUs, summing to 43 s.", "Its runs, timed or not, include those on the perfect crystal, and any on an element, but not those behind its hull of competing phases."]}}